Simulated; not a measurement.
{"formula": "Ca2AgIn3", "space_group": "Pmm2", "property": "Bader charges", "method": {"name": "r²SCAN, with Bader's analysis of the density", "program": "our DFT code", "known_error": "In our tests on over 100 crystals, our DFT code's and VASP's mean charges of an element differed by 0.01 e in the median, and by about 0.3 e at most, in perchlorates, where our DFT code's match a calculation with all the electrons."}, "notes": ["Sites are numbered by element in the order of the structure's list, and are given only where an element's atoms differ by 0.05 e or more.", "A Bader charge is not an oxidation state: in a salt it's usually smaller, and in an alloy it also counts how the atoms share the space.", "Our own script averages the atoms' charges, and gives any maximum of the density on a bond between two like atoms of a non-metal or metalloid to those atoms.", "Electrons between the atoms, as in an electride, count as an atom's unless the density has a maximum there."], "structure": {"cell": {"a": 3.71, "b": 4.892, "c": 8.536}, "sites": [["Ca", "1a", 0, 0, 0], ["Ca", "1b", 0, 0.5, 0.4796], ["Ag", "1c", 0.5, 0, 0.3185], ["In", "1c", 0.5, 0, 0.6445], ["In", "1d", 0.5, 0.5, 0.1631], ["In", "1d", 0.5, 0.5, 0.8252]], "relaxed_in": "r²SCAN", "starting_structure": "a calculated one from the Alexandria database"}, "values": {"mean_charges_e": {"Ca": 1.37, "Ag": -0.81, "In": -0.64}, "charges_of_unlike_sites_e": {"In1": -0.61, "In2": -0.62, "In3": -0.69}, "mean_basin_volumes_Å3": {"Ca": 15.2, "Ag": 28.5, "In": 32.0}}, "ground_state": {"method": "r²SCAN", "program": "our DFT code", "energy_above_hull_meV_per_atom": 23, "magnetic_order": "none"}, "run_times": {"this_property": ["Our DFT code, r²SCAN single point with Bader charges (6 atoms, 560 k-points): 32 s on 4 vCPUs (AMD EPYC)."]}}